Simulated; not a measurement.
{"formula": "Li2MgVF6", "space_group": "R3", "property": "relaxed structure and formation energy", "method": {"name": "r²SCAN+U (U = 1 eV on V)", "program": "dft", "known_error": "On oxides and halides with a U in our tests, it missed measured formation enthalpies by 0.03 eV per atom and volumes by 1% on average. Its competing phases and elements may have used any of our builds. Put on one zero, their energies agreed within 0.13 meV per atom in nine of ten, but about one magnetic run in fifty ended in another state."}, "notes": ["A learned potential took the relaxation's first steps, and DFT finished it. No distortion of lower symmetry was looked for, except any that an order of spins or orbitals brings, so the crystal may be unstable against one.", "The hull is built from a list of measured and predicted phases of these elements, in the same method. Most of those were relaxed by a learned potential and then loosely by DFT, which in a few left the potential's cell as it was.", "The energies of the metals with a U, and of O₂, F₂ and Cl₂, each have a shift that is fitted to measured formation enthalpies.", "In our tests on fluorides of Cr and Co, the method favoured the metal's higher valence by about 0.2 eV per metal atom, which bears on the energy above the hull.", "A label such as Li1 counts that element's sites, in the structure's order.", "The formation energy is relative to bcc Li, hcp Mg, V's fitted energy and F₂'s fitted energy.", "Our list of phases has no other structure of this formula, so none was compared.", "In our tests on five chlorides and bromides, the gap in r²SCAN with a U was up to 1.5 eV too narrow. We have tested no fluoride, whose gap may be several eV too narrow.", "r²SCAN+U can choose the wrong magnetic order, or give one to a crystal that really has none."], "caution": "Some of these results are doubtful; see the notes after them.", "values": {"formation_energy_eV_per_atom": -3.307, "energy_above_hull_meV_per_atom": 20, "band_gap_eV": 3.3, "gap_is_direct": false, "least_direct_gap_eV": 3.31, "density_g_per_cm3": 3.25, "volume_Å3_per_atom": 10.37, "magnetic_order": "ferromagnetic", "kind_of_order_is_decided_in_this_method": false, "net_moment_μB_per_formula_unit": 3.0, "dimensions_of_bonding": 3, "is_polar": true, "nearest_neighbours_Å": {"Li–F": 1.89, "Mg–F": 1.97, "V–F": 2.08}, "neighbours": {"Li1": "6 F (3 at 1.93 and 3 at 2.21 Å) [LiF₆ octahedron, uneven bonds, angles 74 to 105°]", "Li2": "6 F (3 at 1.89 and 3 at 2.26 Å) [LiF₆ octahedron, uneven bonds, angles 77 to 107°]", "Mg": "6 F (3 at 1.97 and 3 at 2.00 Å) [MgF₆ octahedron, angles 84 to 97°]", "V": "6 F (3 at 2.08 and 3 at 2.09 Å) [VF₆ octahedron, angles 85 to 97°]", "F1": "2 Li at 1.89 and 2.21 Å, 1 Mg at 2.00 Å and 1 V at 2.08 Å", "F2": "2 Li at 1.93 and 2.26 Å, 1 Mg at 1.97 Å and 1 V at 2.09 Å"}, "shortest_distances_of_other_pairs_Å": {"Li–Mg": 2.86, "Li–V": 2.89, "Li–Li": 3.72, "Mg–V": 3.73}, "lowest_mixture_of_other_formulas": [{"formula": "LiF", "space_group": "Fm-3m", "share_of_atoms": 0.4, "formation_energy_eV_per_atom": -3.182, "structure_is_from": "the Materials Project"}, {"formula": "MgF2", "space_group": "P4_2/mnm", "share_of_atoms": 0.3, "formation_energy_eV_per_atom": -3.849, "structure_is_from": "the Materials Project"}, {"formula": "VF2", "space_group": "P4_2/mnm", "share_of_atoms": 0.3, "formation_energy_eV_per_atom": -2.998, "structure_is_from": "the Materials Project"}], "energy_above_that_mixture_meV_per_atom": 20}, "structure": {"cell": {"a": 5.085, "c": 13.894}, "sites": [["Li", "3a", 0, 0, 0], ["Li", "3a", 0, 0, 0.4975], ["Mg", "3a", 0, 0, 0.2062], ["V", "3a", 0, 0, 0.7052], ["F", "9b", 0.0048, 0.6995, 0.1142], ["F", "9b", 0.0183, 0.3431, 0.2776]], "relaxed_in": "r²SCAN+U (U = 1 eV on V)", "before_relaxation": {"source": "a calculated one from the Alexandria database", "space_group": "R3", "cell": {"a": 5.184, "c": 14.153}, "sites": [["Li", "3a", 0, 0, 0], ["Li", "3a", 0, 0, 0.4978], ["Mg", "3a", 0, 0, 0.2063], ["V", "3a", 0, 0, 0.7055], ["F", "9b", 0.0023, 0.6996, 0.1146], ["F", "9b", 0.0203, 0.3423, 0.2776]]}}, "notes_on_the_results": {"notes": ["Another state ties with parallel spins, which are shown by convention.", "The lowest orders that were compared lie within 1 meV per magnetic atom of each other, so in this method the crystal would order only below about 10 K, if at all, unless other pairs of spins couple more strongly.", "Through its 6 F, Li1 shares a face with 1 Mg, edges with 3 V, and corners with 6 Li (Li–F–Li 128 to 130°) and 3 Mg. Through its 6 F, Li2 shares a face with 1 V, edges with 3 Mg, and corners with 6 Li (Li–F–Li 128 to 130°) and 3 V. Through its 6 F, Mg shares a face with 1 Li, edges with 3 Li, and corners with 3 Li and 6 V. Through its 6 F, V shares a face with 1 Li, edges with 3 Li, and corners with 3 Li and 6 Mg.", "The magnetic order is undecided, since the lowest states are too close to rank with confidence.", "The gap depends on the order: in r²SCAN+U and on the same k-points, another state, with opposed spins and no net moment, has a gap that is 0.18 eV wider.", "Occupations of the d shells' natural orbitals, out of 1 for each spin, with U = 1 eV on V: V, majority 1.00 × 3, 0.11 × 2 and minority 0.09 × 2, 0.03 × 3.", "The band gap is indirect, from a point near k = (0, 0, 1.07) to Γ. Both edges of the gap belong to the majority spin. The least direct gap within one spin lies at Γ. Here k is in the reciprocal axes of the conventional cell."]}, "run_times": {"relaxation_and_ground_state": ["The learned potential PET-OMat, first guess at the structure, which DFT may not use (10 atoms): 6 s on 4 vCPUs (AMD EPYC).", "r²SCAN+U single point, 6 runs: from 5 s (10 atoms, 98 k-points, spin-polarised, light settings) to 14 s (10 atoms, 98 k-points, spin-polarised) on 4 vCPUs, summing to 48 s.", "r²SCAN+U single point, 5 runs (spin-polarised): from 12 s (20 atoms, 54 k-points, light settings) to 46 s (20 atoms, 256 k-points) on 16 vCPUs (Intel Xeon), summing to 97 s.", "r²SCAN+U relaxation (10 atoms, 98 k-points, spin-polarised, 7 steps): 10 s on 16 vCPUs (Intel Xeon).", "r²SCAN+U single point with band energies, 2 runs (10 atoms, 8×8×8 k-mesh, spin-polarised): 11 s (bands at 10 k-points) and 33 s (bands at 91 k-points) on 16 vCPUs (Intel Xeon).", "Together these used 44 vCPU-minutes."]}}